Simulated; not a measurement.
{"formula": "V12AlAs3", "space_group": "Pmmm", "property": "optical response and colour of a metal", "method": {"name": "r²SCAN", "program": "dft", "known_error": "In our tests on 21 metals, its reflectance near 633 nm missed the measured one by 4 percentage points in the median, but by 19 to 28 in copper, TiN and AuAl₂, and in an earlier test by 38 in VN."}, "notes": ["The spectrum is that of independent particles, without local fields or spin–orbit coupling. The free electrons' damping isn't calculated, but taken as 0.1 eV. The transitions between bands are smeared by 0.1 eV, and their lifetimes, which would smooth peaks and dips, are left out.", "A reflectance is a flat surface's at normal incidence, and the colour is that of its mirror reflection in daylight. They and ε are means over polarisations. The film is free-standing and has that mean ε, and the sunlight is AM1.5G. The sphere is far smaller than the wavelength, and a value for a range is a mean over photon energy.", "The lowest plasmon is taken as the first energy at which ε₁ rises through zero with an ε₂ under 2, or under 5 if that zero is sharp. The strongest peak of energy loss can lie far higher. Over 8 eV ε₁ often grazes zero, so the plasmon can be many eV wide, and another zero could have counted. Its energy hasn't been tested against measurement."], "values": {"unscreened_plasma_energy_of_free_electrons_eV": 2.63, "least_unscreened_plasma_energy_over_polarisations_eV": 2.48, "polarisation_of_plasmon_and_onset": "along c", "lowest_plasmon_eV": 20.86, "interband_onset_eV": null, "reflectance_percent": {"450 nm": 60, "550 nm": 60, "633 nm": 62, "650 nm": 61}, "permittivity_at_633_nm": {"ε1": 2.0, "ε2": 35}, "interband_ε2": {"0.5 eV": 72, "0.75 eV": 48, "1 eV": 42, "1.25 eV": 47, "1.5 eV": 39, "2 eV": 35, "3 eV": 22, "5 eV": 9.6}, "colour_CIELAB": {"L*": 82, "a*": 1, "b*": 1, "C*": 1}, "sunlight_absorbed_by_an_opaque_piece_percent": 38, "daylight_through_a_10_nm_film_percent": 14, "width_of_hyperbolic_range_eV": 0.0, "absorption_of_a_small_sphere_in_water_um2_per_um3": {"400 to 700 nm": 9.7, "700 to 1350 nm": 3.3}, "mean_interband_ε2_from_800_to_2500_nm": 48}, "structure": {"cell": {"a": 4.73, "b": 4.729, "c": 9.445}, "sites": [["V", "2i", 0.2488, 0, 0], ["V", "2j", 0.248, 0, 0.5], ["V", "2r", 0, 0.5, 0.1262], ["V", "2r", 0, 0.5, 0.3749], ["V", "4v", 0.5, 0.2479, 0.2525], ["Al", "1f", 0.5, 0.5, 0], ["As", "1h", 0.5, 0.5, 0.5], ["As", "2q", 0, 0, 0.2498]], "relaxed_in": "r²SCAN", "starting_structure": "a guess, made by putting other elements into another crystal's structure, and relaxing or resizing it with learned potentials"}, "ground_state": {"method": "r²SCAN", "program": "dft", "energy_above_hull_meV_per_atom": 27, "magnetic_order": "none"}, "notes_on_the_results": {"notes": ["The free electrons' plasma energy is 2.63 eV (2.6 along a, 2.5 along b and 2.8 along c). The plasmon is given for light polarised along c, where the crystal conducts best. That polarisation's ε₁ first rises through zero at 0.68 eV, but with an ε₂ of 57 that is too damped to count as a plasmon. The lowest zero that is sharp, or has little loss, is the plasmon at 20.86 eV.", "For light polarised along c, the ε₂ of the transitions between bands is already over 1 at 0.3 eV, the lowest energy that is looked at, so no onset is given. A clear window, in which it stays under 1 just above the plasmon, is looked for only where the plasmon lies under 5 eV.", "The absorption of a small sphere of it in water has no strong, clear peak between 0.5 and 5 eV, but rises to 54 μm² per μm³ by 5 eV. The sphere's plasmon needs ε₁ near −3.5 and a small ε₂.", "From 6.23 eV to 6.55 eV, ε₁ is negative for one polarisation and positive for another. But to count as hyperbolic it has to be larger in size than ε₂ in both, and no such range is 0.05 eV wide. Within that stretch it comes nearest at 6.32 eV, where ε is −0.48 + 6.4i along a, 0.54 + 6.2i along b and −0.53 + 6.4i along c."]}, "run_times": {"this_property": ["r²SCAN single point with independent-particle optics (16 atoms, 294 k-points, 147-point k-mesh for the optics, 230 bands, k·p interpolation between the k-points): 2.7 min on 4 vCPUs (AMD EPYC)."]}}